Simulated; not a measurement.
{"formula": "RbPbMgCl6", "space_group": "P-31c", "property": "relaxed structure and formation energy", "method": {"name": "r²SCAN+rVV10", "program": "dft"}, "notes": ["A learned potential took the relaxation's first steps, and DFT finished it. No distortion of lower symmetry was looked for, except any that an order of spins or orbitals brings, so the crystal may be unstable against one.", "The values with spin–orbit coupling rest on a further run, with no atom moved and the spins started along c. All the others leave it out. In our tests on four compounds of Pb, formation energies lay 0.12 eV per atom below measured enthalpies on average without the coupling, and 0.03 below with it.", "The hull is built from a list of measured and predicted phases of these elements, in the same method. Most of those were relaxed by a learned potential and then loosely by DFT, which in a few left the potential's cell as it was.", "Without spin–orbit coupling, which lowers free atoms of Tl, Pb, Bi and Po, the cohesive energy is too high.", "The formation energy is relative to bcc Rb, fcc Pb, hcp Mg and Cl₂ molecules.", "Our list of phases has no other structure of this formula, so none was compared.", "Its gap is called direct or indirect in the zone of the magnetic cell, which is twice as large as the crystal's primitive cell and folds its bands.", "r²SCAN+rVV10 can choose the wrong magnetic order, or give one to a crystal that really has none."], "caution": "Some of these results are doubtful; see the notes after them.", "values": {"formation_energy_eV_per_atom": -1.714, "energy_above_hull_meV_per_atom": 90, "cohesive_energy_eV_per_atom": 3.23, "band_gap_eV": 0.33, "gap_is_direct": false, "least_direct_gap_eV": 0.38, "density_g_per_cm3": 3.15, "volume_Å3_per_atom": 31.03, "magnetic_order": "antiferromagnetic", "kind_of_order_is_decided_in_this_method": false, "net_moment_μB_per_formula_unit": 0.0, "formation_energy_with_spin_orbit_eV_per_atom": -1.684, "band_gap_with_spin_orbit_eV": 0.33, "dimensions_of_bonding": 3, "is_polar": false, "nearest_neighbours_Å": {"Mg–Cl": 2.51, "Pb–Cl": 2.71, "Rb–Cl": 3.24}, "neighbours": {"Rb": "6 Cl at 3.24 Å [RbCl₆ octahedron, angles 85 to 95°]", "Pb": "6 Cl at 2.71 Å [PbCl₆ octahedron, angles 79 to 97°]", "Mg": "6 Cl at 2.51 Å [MgCl₆ octahedron, angles 87 to 97°]", "Cl": "1 Mg at 2.51 Å, 1 Pb at 2.71 Å and 1 Rb at 3.24 Å"}, "shortest_distances_of_other_pairs_Å": {"Pb–Mg": 3.91}, "lowest_mixture_of_other_formulas": [{"formula": "Rb2PbCl6", "space_group": "Fm-3m", "share_of_atoms": 0.5, "formation_energy_eV_per_atom": -1.634, "structure_is_from": "the Materials Project"}, {"formula": "MgCl2", "space_group": "R-3m", "share_of_atoms": 0.333, "formation_energy_eV_per_atom": -2.229, "structure_is_from": "the Materials Project"}, {"formula": "PbCl2", "space_group": "Pnma", "share_of_atoms": 0.167, "formation_energy_eV_per_atom": -1.464, "structure_is_from": "the Materials Project"}], "energy_above_that_mixture_meV_per_atom": 90}, "structure": {"cell": {"a": 6.768, "c": 14.081}, "sites": [["Rb", "2b", 0, 0, 0], ["Pb", "2c", "1/3", "2/3", 0.25], ["Mg", "2d", "2/3", "1/3", 0.25], ["Cl", "12i", 0.0227, 0.384, 0.6438]], "relaxed_in": "r²SCAN+rVV10", "before_relaxation": {"source": "a calculated one from the Alexandria database", "space_group": "P-31c", "cell": {"a": 6.909, "c": 14.469}, "sites": [["Rb", "2b", 0, 0, 0], ["Pb", "2c", "1/3", "2/3", 0.25], ["Mg", "2d", "2/3", "1/3", 0.25], ["Cl", "12i", 0.0238, 0.3907, 0.6453]]}}, "notes_on_the_results": {"notes": ["Through its 6 Cl, Pb shares edges with 3 Mg. Through its 6 Cl, Mg shares edges with 3 Pb. That count leaves out Rb.", "The magnetic order is undecided, since the lowest states are too close to rank with confidence.", "The gap depends on the order: in r²SCAN+rVV10 and on the same k-points, another state, with a net moment of 1.0 μB per formula unit, has a gap that is 0.16 eV narrower.", "Spin–orbit coupling changes the gap by at most a third, and on average narrows the direct gaps by under a third of the least one, so the bands are taken not to be inverted by it. Its band edges weren't searched for again with spin–orbit coupling, so its gap with that may be too wide.", "In r²SCAN+rVV10, a gap as narrow as this crystal's is often half the real one, or less.", "By the formula's charges, its Pb has a partly filled s shell, so in the real crystal those ions may split into two valences, and have no moments. In our tests the lowest forms of BaBiO₃, SrBiO₃ and BiO₂ had two Bi sites and no moments."], "on_the_method": {"known_error": "On compounds with a large volume per atom in our tests, it missed measured formation enthalpies by 0.06 eV per atom and volumes by 1.7% on average. Its competing phases and elements may have used any of our builds. Put on one zero, their energies agreed within 0.13 meV per atom in nine of ten, but about one magnetic run in fifty ended in another state."}}, "run_times": {"relaxation_and_ground_state": ["The learned potential PET-MAD, first guess at the structure, which DFT may not use (18 atoms): 15 s on 4 vCPUs (Intel Xeon).", "r²SCAN+rVV10 single point, 8 runs (spin-polarised): from 6 s (18 atoms, 75 k-points) to 51 s (36 atoms, 54 k-points) on 16 vCPUs, summing to 2.4 min.", "r²SCAN+rVV10 single point, 3 runs (18 atoms, 32 k-points, light settings): from 12 s to 25 s (spin-polarised) on 4 vCPUs (Intel Xeon), summing to 59 s.", "r²SCAN+rVV10 relaxation (18 atoms, 48 k-points, spin-polarised, 7 steps): 27 s on 16 vCPUs (Intel Xeon).", "r²SCAN+rVV10 single point with band energies, 3 runs (36 atoms, spin-polarised): from 46 s (12 k-points, bands at 12 k-points) to 1.8 min (54 k-points, bands at 30 k-points) on 16 vCPUs (Intel Xeon), summing to 4.2 min.", "r²SCAN+rVV10+SOC single point with band energies (36 atoms, 12 k-points, bands at 12 k-points): 94 s on 16 vCPUs (Intel Xeon).", "Together these used 2.4 vCPU-hours."]}}